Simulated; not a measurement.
{"formula": "Sr2Pt3O8", "space_group": "C2/m", "property": "band gap", "method": {"name": "HSE06, without phonons or spin–orbit coupling, but for the values that name the coupling", "program": "dft", "known_error": "We have no test on such crystals, and in our tests on nine compounds of Pd, Pt or Ir without moments, none an oxide, fluoride or chloride, HSE06 missed the measured gap by 0.3 eV on average, either way."}, "notes": ["If this gap lies between the filled and the empty d levels of Pt, excitations within that shell can absorb light far below it.", "HSE06's band edges were sought on its k-mesh, at points where the ground state's bands lie at or near their edges, and where its own levels pointed to a narrower gap. So a place that symmetry doesn't fix is usually taken from those bands, and is only rough.", "The change that spin–orbit coupling makes to the gap is from HSE06 made self-consistent with it.", "Coordinates of k are in the reciprocal axes of the conventional cell."], "structure": {"cell": {"a": 11.575, "b": 6.306, "c": 5.37, "beta": 110.24}, "sites": [["Sr", "4i", 0.2802, 0, 0.8361], ["Pt", "2a", 0, 0, 0], ["Pt", "4h", 0, 0.2529, 0.5], ["O", "4i", 0.091, 0, 0.4016], ["O", "4i", 0.4031, 0, 0.5545], ["O", "8j", 0.1007, 0.2217, 0.8909]], "relaxed_in": "r²SCAN", "starting_structure": "a calculated one from the Alexandria database"}, "values": {"band_gap_eV": 2.84, "gap_type": "indirect", "valence_top_at": "zone-boundary point k = (0, 0, 0.5)", "conduction_bottom_at": "near k = (0, 0.38, 0.5)", "least_direct_gap_eV": 2.93, "least_direct_gap_at": "near k = (0, 0.33, 0.5)", "band_gap_with_spin_orbit_eV": 2.9, "least_direct_gap_with_spin_orbit_eV": 2.99}, "ground_state": {"method": "r²SCAN", "program": "dft", "energy_above_hull_meV_per_atom": 0, "band_gap_eV": 1.45, "band_gap_with_spin_orbit_eV": 1.5, "magnetic_order": "none"}, "run_times": {"this_property": ["HSE06 single point with band energies, 2 runs (13 atoms): 16 s (24 k-points, bands at 3 k-points) and 35 s (105 k-points, bands at 7 k-points) on 16 vCPUs (AMD EPYC).", "HSE06+SOC single point with band energies (13 atoms, 24 k-points, bands at 3 k-points): 1.8 min on 16 vCPUs (AMD EPYC).", "Together these used 42 vCPU-minutes."]}}